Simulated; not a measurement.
{"formula": "Ti6NbPt5", "space_group": "P2/m", "property": "relaxed structure and formation energy", "method": {"name": "r²SCAN", "program": "dft", "known_error": "On alloys and other crystals with few anions or none in our tests, it missed measured formation enthalpies by 0.05 eV per atom and volumes by 1.5% on average. Its competing phases and elements may have used any of our builds. Put on one zero, their energies agreed within 0.13 meV per atom in nine of ten, but about one magnetic run in fifty ended in another state."}, "notes": ["The values with spin–orbit coupling rest on a further run, with no atom moved and the spins started along c. All the others leave it out.", "The hull is built from a list of measured and predicted phases of these elements, in the same method. Most of those were relaxed by a learned potential and then loosely by DFT, which in a few left the potential's cell as it was.", "In our tests the cohesive energies of 22 transition metals missed by 0.4 eV per atom on average, and a compound carries its elements' errors in proportion.", "The states at the Fermi level are averaged over about 0.1 eV.", "A label such as Ti1 counts that element's sites, in the structure's order.", "The formation energy is relative to ω-Ti (lower in r²SCAN than its usual form), bcc Nb and fcc Pt.", "Our list of phases has no other structure of this formula, so none was compared.", "r²SCAN can give a metal moments that are too large, or that the real one lacks, and can choose the wrong order."], "structure": {"cell": {"a": 4.565, "b": 6.21, "c": 6.886, "beta": 103.65}, "sites": [["Ti", "2i", 0, 0.2497, 0], ["Ti", "4o", 0.3697, 0.2462, 0.6561], ["Nb", "1d", 0.5, 0, 0], ["Pt", "1e", 0.5, 0.5, 0], ["Pt", "2m", 0.1118, 0, 0.3209], ["Pt", "2n", 0.1035, 0.5, 0.3167]], "relaxed_in": "r²SCAN", "before_relaxation": {"source": "a calculated one from the Alexandria database", "space_group": "P2/m", "cell": {"a": 4.611, "b": 6.194, "c": 6.951, "beta": 104.68}, "sites": [["Ti", "2i", 0, 0.2519, 0], ["Ti", "4o", 0.3679, 0.2469, 0.6618], ["Nb", "1d", 0.5, 0, 0], ["Pt", "1e", 0.5, 0.5, 0], ["Pt", "2m", 0.1175, 0, 0.3224], ["Pt", "2n", 0.1096, 0.5, 0.322]]}}, "values": {"formation_energy_eV_per_atom": -0.83, "energy_above_hull_meV_per_atom": 59, "cohesive_energy_eV_per_atom": 6.07, "band_gap_eV": 0.0, "states_at_fermi_level_per_eV_per_atom": 0.67, "unenhanced_sommerfeld_coefficient_mJ_per_K2_per_mol_of_atoms": 1.57, "density_g_per_cm3": 11.87, "volume_Å3_per_atom": 15.81, "magnetic_order": "antiferromagnetic", "kind_of_order_is_decided_in_this_method": true, "net_moment_μB_per_formula_unit": 0.0, "formation_energy_with_spin_orbit_eV_per_atom": -0.825, "band_gap_with_spin_orbit_eV": 0.0, "states_at_fermi_level_with_spin_orbit_per_eV_per_atom": 0.68, "dimensions_of_bonding": 3, "is_polar": false, "nearest_neighbours_Å": {"Ti–Pt": 2.63, "Ti–Ti": 2.69, "Ti–Nb": 2.76}, "neighbours": {"Ti1": "6 Pt (2 at 2.63, 2 at 2.65 and 2 at 2.76 Å), 2 Nb at 2.76 Å and 6 Ti at 3.10 to 3.27 Å", "Ti2": "5 Ti (1 at 2.69 and 4 at 3.06 to 3.27 Å), 7 Pt at 2.71 to 2.84 Å and 1 Nb at 2.76 Å", "Nb": "8 Ti at 2.76 Å and 6 Pt (2 at 3.11, 2 at 3.13 and 2 at 3.14 Å)", "Pt1": "8 Ti (4 at 2.76 and 4 at 2.79 Å), 4 Pt (2 at 3.08 and 2 at 3.15 Å) and 2 Nb at 3.11 Å", "Pt2": "8 Ti (2 at 2.65, 2 at 2.71 and 4 at 2.79 Å), 3 Pt (1 at 2.88 and 2 at 3.11 Å) and 2 Nb at 3.13 and 3.14 Å", "Pt3": "8 Ti (2 at 2.63, 2 at 2.72 and 4 at 2.84 Å) and 5 Pt at 2.90 to 3.15 Å"}, "lowest_mixture_of_other_formulas": [{"formula": "TiPt", "space_group": "P2_1/m", "share_of_atoms": 0.667, "formation_energy_eV_per_atom": -1.005, "structure_is_by_analogy": true}, {"formula": "Ti2NbPt", "space_group": "Ama2", "share_of_atoms": 0.333, "formation_energy_eV_per_atom": -0.653, "structure_is_from": "OQMD"}], "energy_above_that_mixture_meV_per_atom": 59}, "notes_on_the_results": {"notes": ["DFT reaches this structure both by itself and after a learned potential has taken the relaxation's first steps. No distortion of lower symmetry was looked for, except any that an order of spins or orbitals brings, so the crystal may be unstable against one."]}, "run_times": {"relaxation_and_ground_state": ["The learned potential PET-MAD, first guess at the structure, which DFT may not use (12 atoms): 9 s on 4 vCPUs (Intel Xeon).", "r²SCAN single point, 3 runs (12 atoms): from 21 s to 46 s (both of those: 48 k-points, spin-polarised) on 4 vCPUs (Intel Xeon), summing to 1.7 min.", "r²SCAN single point, 22 runs: from 10 s (12 atoms, 180 k-points, spin-polarised, light settings) to 1.8 min (24 atoms, 240 k-points, spin-polarised) on 16 vCPUs, summing to 13 min.", "r²SCAN relaxation, 5 runs: from 17 s (12 atoms, 480 k-points, 5 steps) to 3.5 min (24 atoms, 240 k-points, spin-polarised, 5 steps) on 16 vCPUs, summing to 6.8 min.", "r²SCAN single point, 8 runs (24 atoms, spin-polarised, light settings): from 53 s (100 k-points) to 2.5 min (90 k-points) on 16 vCPUs, summing to 13 min.", "r²SCAN single point with band energies (24 atoms, 240 k-points, bands at 192 k-points, spin-polarised): 5.1 min on 16 vCPUs (Intel Xeon).", "r²SCAN single point with density of states (24 atoms, 75 k-points, 600-point k-mesh for the density of states, spin-polarised): 2.0 min on 16 vCPUs (Intel Xeon).", "r²SCAN+SOC single point with density of states (24 atoms, 75 k-points, 600-point k-mesh for the density of states): 8.0 min on 16 vCPUs (Intel Xeon).", "Together these used 13 vCPU-hours."]}}